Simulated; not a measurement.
{"series": "the reactions of one O vacancy (at O90, a vacancy of O) in a stack of amorphous HfO₂ on amorphous Al₂O₃, by the reagent", "what_changes": "the reagent", "about": "These values are gathered from the members' own records, and the series may have further members that aren't given here. A pair of members is compared in the methods that have both. The methods disagree on it if two put it in opposite orders, each by more than any stated margin, and it's otherwise too close to tell if one is within that margin. Signs are counted likewise. A percentage is null where the mean size is within the margin. Agreement between methods doesn't show that they're right.", "quantities": [{"quantity": "the barrier from the start, in eV", "methods_and_checks": ["Plane-wave PAW DFT, with waves that fade out about a cutoff of 510 eV and end at 561, the one k-point (¼, ¼, ¼) and 0.01 eV of Gaussian smearing. A learned potential proposed each route, and r²SCAN and HSE06 each relaxed its ends and its elastic band, unless a member's note says otherwise. The other hybrids are single points on HSE06's path, and the other functionals on r²SCAN's. Each member has its own lowest route, so the partner atoms can differ, as well as what the series changes. A route has a start and an end. Each is this route's own local minimum, with the reactants or the products side by side, and their lowest form can lie well under it. Against 10 measured activation energies of H₂'s reaction with dangling bonds and of the H's loss, with zero-point terms, HSE06 was 0.35 eV off on average (16% of their size). That missed our marks, but beat predicting no change between like cases. The others' mean misses were: HISS 0.36 eV (17%), r²SCAN 0.39 eV (18%). At the Si and Ge of a channel, its barriers counted from H₂ in the gas were on average 0.33 eV too low (21%), and its energies to free an H atom 0.48 eV too high (18%). Some of the measured barriers count from H₂ dissolved in the oxide, which could move that first error by 0.1 eV (6%) either way. Those are all in Si, SiGe, SiC or SiO₂, and no other material's, passivant's or step's energy was checked."], "members": [{"member": "H that leaves", "note": "The step is H in the O vacancy → the vacancy + H on a nearby anion, in a cell of charge +1.", "HSE06": 3.04, "HISS": 3.29, "r²SCAN": 3.07}, {"member": "a proton that strips its H", "note": "The step is H in the O vacancy + H on a nearby anion → the vacancy + H₂, in a cell of charge +2. In r²SCAN another route's start, with the reactants placed otherwise, lies 0.36 eV under this one's, so the barrier from there is that much higher. The two paths differ in whether Hf31–O99 changes, so some of the functionals' spread may come from that.", "HSE06": 0.25, "HISS": 0.33, "r²SCAN": 0.17}], "agreement": {"margin": 0.05, "all methods": {"on_each_member's_sign": {"agree": 2, "disagree": 0}, "on_each_pair's_order": {"agree": 1, "disagree": 0}}, "HISS against HSE06": {"on_each_member's_sign": {"agree": 2, "disagree": 0}, "on_each_pair's_order": {"agree": 1, "disagree": 0}, "mean_difference": 0.165, "mean_absolute_difference_as_percent_of_the_mean_size": 10.0, "mean_absolute_difference_in_changes_between_members_as_percent_of_their_mean_size": 6.1}, "r²SCAN against HSE06": {"on_each_member's_sign": {"agree": 2, "disagree": 0}, "on_each_pair's_order": {"agree": 1, "disagree": 0}, "mean_difference": -0.025, "mean_absolute_difference_as_percent_of_the_mean_size": 3.3, "mean_absolute_difference_in_changes_between_members_as_percent_of_their_mean_size": 3.9}}}, {"quantity": "the reverse barrier, in eV", "methods_and_checks": ["Plane-wave PAW DFT, with waves that fade out about a cutoff of 510 eV and end at 561, the one k-point (¼, ¼, ¼) and 0.01 eV of Gaussian smearing. A learned potential proposed each route, and r²SCAN and HSE06 each relaxed its ends and its elastic band, unless a member's note says otherwise. The other hybrids are single points on HSE06's path, and the other functionals on r²SCAN's. Each member has its own lowest route, so the partner atoms can differ, as well as what the series changes. A route has a start and an end. Each is this route's own local minimum, with the reactants or the products side by side, and their lowest form can lie well under it. Against 10 measured activation energies of H₂'s reaction with dangling bonds and of the H's loss, with zero-point terms, HSE06 was 0.35 eV off on average (16% of their size). That missed our marks, but beat predicting no change between like cases. The others' mean misses were: HISS 0.36 eV (17%), r²SCAN 0.39 eV (18%). At the Si and Ge of a channel, its barriers counted from H₂ in the gas were on average 0.33 eV too low (21%), and its energies to free an H atom 0.48 eV too high (18%). Some of the measured barriers count from H₂ dissolved in the oxide, which could move that first error by 0.1 eV (6%) either way. Those are all in Si, SiGe, SiC or SiO₂, and no other material's, passivant's or step's energy was checked."], "members": [{"member": "H that leaves", "note": "The step is H in the O vacancy → the vacancy + H on a nearby anion, in a cell of charge +1.", "HSE06": 1.03, "HISS": 1.14, "r²SCAN": 0.93}, {"member": "a proton that strips its H", "note": "The step is H in the O vacancy + H on a nearby anion → the vacancy + H₂, in a cell of charge +2. In r²SCAN another route's start, with the reactants placed otherwise, lies 0.36 eV under this one's, so the barrier from there is that much higher. The two paths differ in whether Hf31–O99 changes, so some of the functionals' spread may come from that.", "HSE06": 0.25, "HISS": 0.31, "r²SCAN": 0.23}], "agreement": {"margin": 0.05, "all methods": {"on_each_member's_sign": {"agree": 2, "disagree": 0}, "on_each_pair's_order": {"agree": 1, "disagree": 0}}, "HISS against HSE06": {"on_each_member's_sign": {"agree": 2, "disagree": 0}, "on_each_pair's_order": {"agree": 1, "disagree": 0}, "mean_difference": 0.085, "mean_absolute_difference_as_percent_of_the_mean_size": 13.3, "mean_absolute_difference_in_changes_between_members_as_percent_of_their_mean_size": 6.4}, "r²SCAN against HSE06": {"on_each_member's_sign": {"agree": 2, "disagree": 0}, "on_each_pair's_order": {"agree": 1, "disagree": 0}, "mean_difference": -0.06, "mean_absolute_difference_as_percent_of_the_mean_size": 9.4, "mean_absolute_difference_in_changes_between_members_as_percent_of_their_mean_size": 10.3}}}, {"quantity": "the reaction energy, in eV", "methods_and_checks": ["Plane-wave PAW DFT, with waves that fade out about a cutoff of 510 eV and end at 561, the one k-point (¼, ¼, ¼) and 0.01 eV of Gaussian smearing. A learned potential proposed each route, and r²SCAN and HSE06 each relaxed its ends and its elastic band, unless a member's note says otherwise. The other hybrids are single points on HSE06's path, and the other functionals on r²SCAN's. Each member has its own lowest route, so the partner atoms can differ, as well as what the series changes. A route has a start and an end. Each is this route's own local minimum, with the reactants or the products side by side, and their lowest form can lie well under it. Against 10 measured activation energies of H₂'s reaction with dangling bonds and of the H's loss, with zero-point terms, HSE06 was 0.35 eV off on average (16% of their size). That missed our marks, but beat predicting no change between like cases. The others' mean misses were: HISS 0.36 eV (17%), r²SCAN 0.39 eV (18%). At the Si and Ge of a channel, its barriers counted from H₂ in the gas were on average 0.33 eV too low (21%), and its energies to free an H atom 0.48 eV too high (18%). Some of the measured barriers count from H₂ dissolved in the oxide, which could move that first error by 0.1 eV (6%) either way. Those are all in Si, SiGe, SiC or SiO₂, and no other material's, passivant's or step's energy was checked."], "members": [{"member": "H that leaves", "note": "The step is H in the O vacancy → the vacancy + H on a nearby anion, in a cell of charge +1.", "HSE06": 2.01, "HISS": 2.15, "r²SCAN": 2.13}, {"member": "a proton that strips its H", "note": "The step is H in the O vacancy + H on a nearby anion → the vacancy + H₂, in a cell of charge +2. In r²SCAN another route's start, with the reactants placed otherwise, lies 0.36 eV under this one's, so the barrier from there is that much higher. The two paths differ in whether Hf31–O99 changes, so some of the functionals' spread may come from that.", "HSE06": 0.0, "HISS": 0.01, "r²SCAN": -0.06}], "agreement": {"margin": 0.05, "all methods": {"on_each_member's_sign": {"agree": 1, "disagree": 0, "too_close_to_tell": 1}, "on_each_pair's_order": {"agree": 1, "disagree": 0}}, "HISS against HSE06": {"on_each_member's_sign": {"agree": 1, "disagree": 0, "too_close_to_tell": 1}, "on_each_pair's_order": {"agree": 1, "disagree": 0}, "mean_difference": 0.075, "mean_absolute_difference_as_percent_of_the_mean_size": 7.5, "mean_absolute_difference_in_changes_between_members_as_percent_of_their_mean_size": 6.5}, "r²SCAN against HSE06": {"on_each_member's_sign": {"agree": 1, "disagree": 0, "too_close_to_tell": 1}, "on_each_pair's_order": {"agree": 1, "disagree": 0}, "mean_difference": 0.03, "mean_absolute_difference_as_percent_of_the_mean_size": 9.0, "mean_absolute_difference_in_changes_between_members_as_percent_of_their_mean_size": 9.0}}}]}